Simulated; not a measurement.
{"formula": "TiIr3Al2", "space_group": "P4/mmm", "property": "Mössbauer parameters", "of": {"nucleus": "193Ir"}, "method": {"name": "r²SCAN", "program": "dft", "known_error": "These runs use's own PAW data, which differ from the ground state's."}, "notes": ["Spin–orbit coupling is left out, which can move the gradients at and beside Ir. In our tests it moved some heavy elements' by next to nothing, and Bi's in Bi₂Se₃ by over half."], "caution": "Some of these results are doubtful; see the notes after them.", "structure": {"cell": {"a": 2.926, "c": 9.762}, "sites": [["Ti", "1a", 0, 0, 0], ["Ir", "1d", 0.5, 0.5, 0.5], ["Ir", "2h", 0.5, 0.5, 0.1812], ["Al", "2g", 0, 0, 0.34]], "relaxed_in": "r²SCAN", "starting_structure": "a calculated one from the Alexandria database"}, "values": {"sites": {"Ir1": {"isomer_shift_mm_per_s": -0.42, "quadrupole_splitting_mm_per_s": 1.12, "Vzz_1e21_V_per_m2": 7.29, "asymmetry": 0, "Vzz_axis": "along c"}, "Ir2": {"isomer_shift_mm_per_s": 0.59, "quadrupole_splitting_mm_per_s": 0.95, "Vzz_1e21_V_per_m2": 6.18, "asymmetry": 0, "Vzz_axis": "along c"}}, "mean_isomer_shift_mm_per_s": 0.25}, "ground_state": {"method": "r²SCAN", "program": "dft", "energy_above_hull_meV_per_atom": 32, "magnetic_order": "none"}, "notes_on_the_results": {"notes": ["The parameters are for atoms at rest. Velocities are for the γ ray of 73 keV. The splitting has the sign of eQVzz, for the ground level's tabulated quadrupole moment Q of +751 mb (Stone, IAEA, INDC(NDS)-0833, 2021). A site's number counts its element's sites in the structure's order.", "At Ir1, a coarser mesh of k-points changes the quadrupole splitting by 0.07 mm/s.", "At Ir2, a coarser mesh of k-points changes the quadrupole splitting by 0.06 mm/s.", "By Löwdin's projections in the DFT code, Ir1's d orbitals hold 8.21 electrons, and dxy + dx²−y² − (dxz + dyz)/2 − dz² is −0.04, with z along the axis of Vzz; Ir2's d orbitals hold 8.09 electrons, and dxy + dx²−y² − (dxz + dyz)/2 − dz² is −0.08, with z along the axis of Vzz. These counts move charge from anions to cations, so they compare only between sites with like neighbours, and to about 0.03 electron. A positive imbalance makes Vzz more positive, but uneven p orbitals, which aren't counted, often outweigh it.", "The isomer shift is against Ir metal, from the density at the nucleus by a straight line that is fitted to the measured shifts of 7 sites. So few sites make the known error itself unsure, and five of them are complex ions, which we calculated in salts of our own choice."]}, "run_times": {"this_property": ["r²SCAN single point with electric field gradients (6 atoms, 4,704 k-points): 30 s on 4 vCPUs (Intel Xeon).", "r²SCAN single point with electric field gradients on a coarser k-mesh as a check (6 atoms, 2,250 k-points): 24 s on 4 vCPUs (Intel Xeon).", "r²SCAN single point (6 atoms, 1,014 k-points): 11 s on 4 vCPUs (AMD EPYC).", "Together these used 4.3 vCPU-minutes."]}}